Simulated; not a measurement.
{"film": "amorphous AlN", "guest": "Li", "charge": "+1", "method": "Plane-wave PAW DFT in our DFT code, at Γ, in fixed periodic cells with one added atom of the guest. Many starts were proposed by a learned potential, and r²SCAN found every structure here, with a cutoff of 330 eV, coarse grids and a held total spin. Energies are single points at those structures, with a free spin and the program's search for lower electronic states, in r²SCAN, r²SCAN+rVV10 and PBEsol at 570 eV, and in HSE06 and DD-PBE0 at 510 eV. (The cutoffs are smooth, and the program's warnings quote their upper ends, 10% higher.) Another method may prefer another site, spin or path than r²SCAN's. DD-PBE0 is PBE0 with 1/ε∞ of exact exchange, here 0.23. A full shell with a wide gap was tested for a magnetic state only in r²SCAN. There is no spin–orbit coupling, and no thermal or zero-point term. A cell's highest filled and lowest empty Kohn–Sham levels are given where they lie at the guest, shifted for its images, which can put them outside the gap.", "cells": "The film is modelled by 6 periodic cells, with no surface, which were chosen from 12 for a low energy and a wide gap. First the learned potential PET-MAD-S 1.6 quenched them from the melt at a median rate of about 100 K/ps, with springs to keep hot anions from pairing. r²SCAN, in an earlier build of our DFT code, then aged each by keeping whichever of over 100 local disturbances lowered it, and r²SCAN+rVV10 relaxed it to zero stress. This record uses 3 of them.", "check_against_measurements": "This film and charge haven't been checked. In the method's main check, which it missed, singly charged ions' barriers in SiO₂ and As₂Se₃ were about a quarter too low. Six looser comparisons were from 56% too low to 31% too high, and four disputed or doubtful measurements were missed by factors of 2 to 9.", "known_errors": "Cells' barriers scatter by a median 21% of their mean. A missed chain leaves a barrier too high, and a missed site too low. Searched twice as hard from another seed, 11 barriers under 2.8 eV moved by a mean of 7% (37% at worst). Higher ones are usually too high: 11 moved by a mean of 12% (39% at worst), mostly downwards. The RPA, at r²SCAN's structures, differed from 113 full shells' barriers by a mean of 4%, and VASP's r²SCAN from 14 barriers by 1%. In cells four times as large, 9 barriers at charge +1 moved by a mean of 1.4%, and 3 other saddles weren't found again. Real films have rarer and deeper traps, and other defects, than a few small cells do.", "film_alone": {"atoms_in_a_cell": {"Al": 54, "N": 54}, "density_g_per_cm3": 3.11, "r²SCAN_permittivity_at_Γ_as_a_median_of_three_cells": {"static": 9.71, "optical": 4.26}, "gap_at_Γ_eV": {"r²SCAN": 2.81, "r²SCAN+rVV10": 2.77, "PBEsol": 2.27, "HSE06": 3.54, "DD-PBE0": 4.12}}, "definitions": "A cell's barrier is the highest top on the lowest chain of hops found that takes the guest from its lowest site to a site at least 10 Å away, and counts from the lowest site. The search, in r²SCAN, pulled the guest from the low sites in many directions, ran elastic bands between some of them, converged the saddles that mattered, and relaxed to both sides of each. The other methods were run only at the first site and r²SCAN's one or two highest tops, so they can miss their own highest. It's that atom's own barrier, with no field and no other defect. The charge is the whole cell's, and the barrier has no correction for its images. The film's strain energy is that of its atoms as they stand, with the guest taken away, over the untouched film. Its lasting change compares the last site with the first, each emptied and relaxed. Two of the film's atoms count as bonded up to 0.33 Å over their covalent radii's sum, unless both are Si, Ge, B or P and they share two or more N, O or C neighbours. A bond is listed as broken or made only if their distance also changes by over 0.5 Å, and a metal's contacts with metals, Si or Ge aren't listed.", "this_charge's_mean_energy_over_the_stablest_at_mid-gap_eV": {"r²SCAN": 0.0, "HSE06": 0.0}, "mean_barrier_eV": {"r²SCAN": 1.99, "r²SCAN+rVV10": 2.0, "PBEsol": 1.91, "HSE06": 1.95, "DD-PBE0": 1.95}, "methods_spread_percent_of_r²SCAN's": 5, "methods_agree_on_the_cells'_order": true, "rates": {"about": "log₁₀ of the rate a second of such a move, from each method's mean barrier, with an assumed prefactor of 10¹³ a second, no field, and the film and the charge unchanged. An error of 0.2 eV is 1.5 powers of ten at 400 °C.", "100 °C": {"r²SCAN": -13.9, "r²SCAN+rVV10": -14.0, "PBEsol": -12.8, "HSE06": -13.3, "DD-PBE0": -13.3, "r²SCAN's_slowest_and_fastest_cells": [-16.3, -11.4]}, "400 °C": {"r²SCAN": -1.9, "r²SCAN+rVV10": -2.0, "PBEsol": -1.3, "HSE06": -1.6, "DD-PBE0": -1.6, "r²SCAN's_slowest_and_fastest_cells": [-3.2, -0.5]}}, "by_cell": {"cell 1": {"search": "180 pulls and 17 bands met 41 sites and 15 converged saddles, in 4,538 force calls, of which the last 3,780 gained little or nothing.", "barrier_eV": {"r²SCAN": 1.81, "r²SCAN+rVV10": 1.83, "PBEsol": 1.78, "HSE06": 1.78, "DD-PBE0": 1.78, "RPA on r²SCAN's orbitals, at Γ only, with a screening cutoff of 400 eV": 1.82}, "r²SCAN": {"lowest_site": {"film's_bonds_changed": "none", "neighbours_Å": "N 1.86, N 2.00, N 2.08, N 2.22, Al 2.40, Al 2.41", "guest's_Bader_charge_e": 0.86, "cell's_moment_μB": 0, "film's_strain_energy_eV": 0.78, "atoms_within_3.6_Å_of_the_guest_xyz": "N -0.70 1.52 0.81; N -0.20 -1.79 -0.87; N 0.82 0.95 -1.65; N 1.30 -0.70 1.66; Al 0.00 -0.60 -2.32; Al 1.29 -2.00 0.34; Al 0.28 2.36 -0.46; Al 0.29 0.86 2.25; Al -1.90 -1.99 0.10; N -3.02 -0.50 -0.19; Al 2.83 0.46 1.41; Al -2.80 0.56 -1.59; N -1.56 0.37 -2.86; N 1.87 1.78 2.39; Al -0.27 1.83 -3.00; Al 2.57 1.43 -1.98; N 3.41 0.92 -0.33; Al -1.93 2.73 1.28"}, "highest_top": {"distance_from_the_lowest_site_Å": 3.1, "film's_bonds_changed_since_then": {"broken": {"Al–N": 1}}, "neighbours_Å": "N 1.91, N 1.95, Al 2.21, N 2.23, N 2.27, Al 2.32, Al 2.34, Al 2.40", "guest's_Bader_charge_e": 0.84, "cell's_moment_μB": 0, "film's_strain_energy_eV": 1.6, "atoms_within_3.6_Å_of_the_guest_xyz": "N -0.57 1.62 0.83; N 1.45 0.67 -1.11; Al -0.60 -2.10 -0.32; N 0.20 -1.77 1.34; N -1.98 -0.82 -0.73; Al -2.15 0.63 0.62; Al 2.30 -0.07 0.40; Al 0.28 2.27 -0.72; N 0.93 -2.11 -1.50; Al 0.59 1.52 2.30; Al 1.29 -0.56 -2.50; N 2.31 1.08 1.77; Al -0.60 -0.99 2.91; N -2.26 -0.06 2.39; Al -1.82 -0.57 -2.72"}, "hops": [{"top_eV": 1.81, "neighbours_at_the_top_Å": "N 1.91, N 1.95, Al 2.21, N 2.23, N 2.27, Al 2.32, Al 2.34, Al 2.40", "next_site_eV": 1.2, "neighbours_there_Å": "N 2.04, N 2.08, N 2.10, N 2.35, Al 2.35, Al 2.44, Al 2.45", "guest_moves_Å": 3.7, "film's_largest_move_Å": 1.4, "lesser_sites_passed": 1}, {"top_eV": 1.39, "neighbours_at_the_top_Å": "N 1.85, N 2.21, Al 2.23, N 2.46, N 2.54", "next_site_eV": 1.01, "neighbours_there_Å": "N 1.91, N 2.21, N 2.32, Al 2.40, N 2.40, Al 2.49, N 2.52", "guest_moves_Å": 2.0, "film's_largest_move_Å": 0.3}, {"top_eV": 1.31, "neighbours_at_the_top_Å": "N 2.04, Al 2.21, Al 2.25, N 2.28, N 2.36, N 2.39, N 2.54, Al 2.61, Al 2.65", "next_site_eV": 0.13, "neighbours_there_Å": "N 2.03, N 2.05, N 2.19, Al 2.43, N 2.50, Al 2.52, Al 2.54", "guest_moves_Å": 4.1, "film's_largest_move_Å": 1.2, "lesser_sites_passed": 1}, {"top_eV": 1.5, "neighbours_at_the_top_Å": "N 1.83, N 1.98, Al 2.28, Al 2.35, Al 2.47, N 2.52", "next_site_eV": 0.92, "neighbours_there_Å": "N 2.08, N 2.08, N 2.18, N 2.34, Al 2.43, Al 2.47, Al 2.55, Al 2.60", "guest_moves_Å": 4.1, "film's_largest_move_Å": 0.2}, {"top_eV": 1.46, "neighbours_at_the_top_Å": "N 1.90, N 1.98, Al 2.23, Al 2.25, Al 2.31, N 2.32, Al 2.39, N 2.44, N 2.50", "next_site_eV": 0.0, "neighbours_there_Å": "N 1.86, N 2.00, N 2.08, N 2.22, Al 2.40, Al 2.41", "guest_moves_Å": 3.5, "film's_largest_move_Å": 0.2}], "film's_bonds_changed_at_the_end": "none", "lasting_change_in_the_film_eV": 0.0}}, "cell 2": {"search": "459 pulls and 33 bands met 100 sites and 36 converged saddles, in 10,692 force calls, of which the last 3,887 gained little or nothing.", "barrier_eV": {"r²SCAN": 2.0, "r²SCAN+rVV10": 2.01, "PBEsol": 1.91, "HSE06": 1.99, "DD-PBE0": 1.98}, "r²SCAN": {"lowest_site": {"film's_bonds_changed": "none", "neighbours_Å": "N 1.84, N 2.05, N 2.14, Al 2.41", "guest's_Bader_charge_e": 0.87, "cell's_moment_μB": 0, "film's_strain_energy_eV": 0.65, "atoms_within_3.6_Å_of_the_guest_xyz": "N -0.95 -0.01 1.57; N 0.05 1.41 -1.49; N 2.12 -0.23 0.19; Al 1.83 1.49 -0.47; Al 1.77 -1.65 -1.00; Al -2.64 -0.42 0.83; Al -1.61 2.18 -0.81; Al -0.34 -1.45 2.48; Al 0.10 0.14 -2.95; Al -1.02 1.77 2.20; N 0.44 -2.99 -0.78; N -0.89 3.02 0.76; N 1.83 -0.74 -2.62; N -2.62 -1.93 -0.41; Al -1.19 -3.06 0.18; Al 2.47 -0.69 2.08; N -3.08 1.21 -0.05; N 1.46 -2.17 2.27"}, "highest_top": {"distance_from_the_lowest_site_Å": 4.5, "film's_bonds_changed_since_then": {"broken": {"Al–N": 2}, "made": {"Al–N": 1}}, "neighbours_Å": "N 1.98, N 2.25, Al 2.26, N 2.44, N 2.52, Al 2.62", "guest's_Bader_charge_e": 0.88, "cell's_moment_μB": 0, "film's_strain_energy_eV": 2.47, "atoms_within_3.6_Å_of_the_guest_xyz": "N 1.94 0.06 -0.38; N -1.40 -0.88 1.53; Al -2.09 -0.84 -0.07; N -2.21 0.88 -0.54; N -1.21 -1.73 -1.38; Al 2.00 -1.11 1.06; Al -1.33 2.24 0.25; Al 1.63 1.70 -1.34; N 0.81 -2.64 0.75; N -0.03 2.64 -1.10; N 1.81 0.19 2.43; Al 0.31 -2.83 -1.15; N -0.69 2.27 2.02; Al -0.87 -2.59 1.76; Al 0.17 0.82 3.15; Al 2.45 -0.72 -2.04; Al 2.75 1.56 1.26; Al -1.75 -0.73 -2.83"}, "hops": [{"top_eV": 1.92, "neighbours_at_the_top_Å": "N 1.79, Al 2.03, N 2.12, N 2.24, N 2.31, Al 2.32, Al 2.65", "next_site_eV": 1.11, "neighbours_there_Å": "N 1.90, N 1.95, N 2.01, N 2.06, Al 2.15, Al 2.19, Al 2.55", "guest_moves_Å": 5.2, "film's_largest_move_Å": 0.4, "lesser_sites_passed": 1}, {"top_eV": 1.94, "top_is": "the highest point of a pull or a band, as no saddle converged", "neighbours_at_the_top_Å": "N 1.77, N 1.79, Al 2.21, N 2.23, Al 2.26, Al 2.26, Al 2.29, N 2.42", "next_site_eV": 1.27, "neighbours_there_Å": "N 1.97, N 1.98, N 2.01, Al 2.30, Al 2.40, Al 2.44, Al 2.46, Al 2.54, N 2.56", "guest_moves_Å": 2.7, "film's_largest_move_Å": 0.6, "lesser_sites_passed": 1}, {"top_eV": 2.0, "neighbours_at_the_top_Å": "N 1.98, N 2.25, Al 2.26, N 2.44, N 2.52, Al 2.62", "next_site_eV": 0.4, "neighbours_there_Å": "N 1.90, N 1.98, N 2.16, Al 2.29, Al 2.39, N 2.39, Al 2.48, Al 2.87", "guest_moves_Å": 5.5, "film's_largest_move_Å": 0.6, "lesser_sites_passed": 1}, {"top_eV": 0.88, "neighbours_at_the_top_Å": "N 1.83, N 1.91, N 2.07, Al 2.28, Al 2.34, N 2.35, Al 2.39", "next_site_eV": 0.34, "neighbours_there_Å": "N 1.84, N 1.95, N 1.97, N 2.38, Al 2.41", "guest_moves_Å": 2.6, "film's_largest_move_Å": 1.1, "lesser_sites_passed": 1}, {"top_eV": 1.91, "neighbours_at_the_top_Å": "N 1.74, N 1.76, Al 2.17, Al 2.25, Al 2.34, N 2.44", "next_site_eV": 0.83, "neighbours_there_Å": "N 1.86, N 1.92, N 2.14, Al 2.33, Al 2.36, N 2.50", "guest_moves_Å": 4.2, "film's_largest_move_Å": 1.1, "lesser_sites_passed": 3}], "film's_bonds_changed_at_the_end": "none", "lasting_change_in_the_film_eV": 0.0}}, "cell 3": {"search": "246 pulls and 22 bands met 57 sites and 28 converged saddles, in 7,646 force calls, of which the last 3,634 gained little or nothing.", "barrier_eV": {"r²SCAN": 2.17, "r²SCAN+rVV10": 2.18, "PBEsol": 2.04, "HSE06": 2.08, "DD-PBE0": 2.09}, "r²SCAN": {"lowest_site": {"film's_bonds_changed": "none", "neighbours_Å": "N 2.00, N 2.06, N 2.32, Al 2.85", "guest's_Bader_charge_e": 0.88, "cell's_moment_μB": 0, "film's_strain_energy_eV": 0.55, "atoms_within_3.6_Å_of_the_guest_xyz": "N 1.85 0.15 -0.75; N -1.65 -0.84 -0.90; N -0.80 -0.90 1.98; Al -1.50 -1.98 0.62; Al -0.40 2.81 0.29; Al -0.56 -0.59 -2.74; Al 0.73 -1.96 1.98; Al 1.54 1.44 -2.06; N -0.29 2.15 2.06; Al -1.56 0.70 2.47; N -1.88 2.21 -0.81; Al -2.90 0.69 -0.48; Al 2.95 0.34 0.70; Al 2.29 -1.50 -1.41; N 2.19 -0.75 2.06; Al 1.29 1.24 2.54; N 1.08 2.93 -0.94; N -0.01 -3.21 0.85; N 0.02 1.13 -3.19; N 0.93 -1.74 -2.89; N -3.15 0.63 1.40"}, "highest_top": {"distance_from_the_lowest_site_Å": 7.0, "film's_bonds_changed_since_then": "none", "neighbours_Å": "N 1.96, Al 2.22, Al 2.25, N 2.26, N 2.26, N 2.29, Al 2.37, Al 2.38", "guest's_Bader_charge_e": 0.86, "cell's_moment_μB": 0, "film's_strain_energy_eV": 1.1, "atoms_within_3.6_Å_of_the_guest_xyz": "N 0.70 -0.92 1.58; Al -1.39 1.71 0.30; Al 2.14 -0.65 0.22; N 1.42 -0.81 -1.56; N -2.09 -0.03 0.86; N -0.48 1.72 -1.43; Al -1.11 -1.67 1.26; Al -0.14 -0.16 -2.37; N -0.08 2.12 1.62; N 2.44 1.19 0.26; Al 1.54 2.06 -1.33; Al 0.33 0.71 2.83; N -1.86 -0.55 -2.40; N -1.13 -3.00 0.04; Al 1.59 2.68 1.07"}, "hops": [{"top_eV": 1.26, "neighbours_at_the_top_Å": "N 2.02, N 2.04, Al 2.29, N 2.33, Al 2.39, N 2.41, Al 2.44, Al 2.52, Al 2.83", "next_site_eV": 0.92, "neighbours_there_Å": "N 1.99, N 2.19, N 2.23, Al 2.41, N 2.51, Al 2.59, Al 2.69, Al 2.91", "guest_moves_Å": 4.3, "film's_largest_move_Å": 0.4, "lesser_sites_passed": 1}, {"top_eV": 2.15, "neighbours_at_the_top_Å": "N 1.80, N 1.86, N 1.94, Al 2.20, Al 2.36, Al 2.42", "next_site_eV": 1.88, "neighbours_there_Å": "N 1.93, N 1.97, N 1.99, Al 2.17, Al 2.21, N 2.33, Al 2.46, Al 2.49, Al 2.55", "guest_moves_Å": 3.2, "film's_largest_move_Å": 0.2, "lesser_sites_passed": 1}, {"top_eV": 2.17, "neighbours_at_the_top_Å": "N 1.96, Al 2.22, Al 2.25, N 2.26, N 2.26, N 2.29, Al 2.37, Al 2.38", "next_site_eV": 0.43, "neighbours_there_Å": "N 1.92, N 1.98, Al 2.28, N 2.32, N 2.46, Al 2.49, N 2.50, Al 2.68", "guest_moves_Å": 3.6, "film's_largest_move_Å": 0.5}, {"top_eV": 0.82, "neighbours_at_the_top_Å": "N 1.83, N 2.07, N 2.07, Al 2.27, Al 2.31", "next_site_eV": 0.51, "neighbours_there_Å": "N 1.86, N 1.94, N 2.09, N 2.30, N 2.35, Al 2.35, Al 2.41, Al 2.54", "guest_moves_Å": 1.7, "film's_largest_move_Å": 0.4}], "film's_bonds_changed_at_the_end": "none", "lasting_change_in_the_film_eV": 0.0}}}, "run_times": ["further relaxations at one charge, in r²SCAN at the searches' cutoff, in our DFT code, 3 runs (109 atoms): 451 to 749 s each on 8 vCPUs (AMD EPYC).", "a stretch of the search for hops, in r²SCAN at the searches' cutoff, in our DFT code, 7 runs (109 atoms): 980 to 7,344 s each on 8 vCPUs (AMD EPYC, Intel Xeon).", "bands that could complete a lower chain, in r²SCAN at the searches' cutoff, in our DFT code, 2 runs (109 atoms): 23 to 45 s each on one H100.", "single points in r²SCAN, with the search for lower states, in our DFT code, 10 runs (108 to 109 atoms): 48 to 221 s each on 8 vCPUs (AMD EPYC, Intel Xeon).", "single points in r²SCAN, then r²SCAN+rVV10, then PBEsol, with the search for lower states, in our DFT code, 8 runs (109 atoms): 52 to 120 s each on 8 vCPUs (AMD EPYC, Intel Xeon).", "single points in HSE06, then DD-PBE0, with the search for lower states, in our DFT code, 8 runs (109 atoms): 12 to 20 s each on one H200.", "relaxations of the film with the guest taken out, in r²SCAN at the searches' cutoff, in our DFT code, 3 runs (108 atoms): 124 to 135 s each on 4 vCPUs (AMD EPYC, Intel Xeon).", "single point with r²SCAN, then the RPA, in our DFT code, 2 runs (109 atoms): 30 to 32 s each on one H200."]}